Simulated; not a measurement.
{"formula": "CaLaMnRuO6", "space_group": "Pc", "property": "magnetic ordering temperature, exchange couplings and magnons", "method": {"name": "r²SCAN linear response, with a classical Monte Carlo", "program": "The DFT code and UppASD 6.0.2"}, "notes": ["The spins are turned slightly, with all the electrons free to relax, and the energy is mapped on E = −Σ J e·e over pairs of unit vectors, so a positive J favours parallel spins.", "In a ferrimagnet the Curie–Weiss temperature describes only the susceptibility far above the transition, and says little about the transition itself.", "The response leaves out the U with which the crystal was relaxed.", "The Curie–Weiss temperature is much rougher than an ordering temperature, and can have the wrong sign where couplings compete.", "A coupling's neighbours are the number of such pairs that an atom of its first site has, on average.", "The remaining notes are on the crystal's structure and ground state.", "r²SCAN+U can choose the wrong magnetic order, or give one to a crystal that really has none."], "caution": "Some of these results are doubtful; see the notes after them.", "values": {"curie_temperature_K": 295, "mean_field_temperature_K": 437, "curie_weiss_temperature_K": -487, "model_keeps_the_order": true, "magnon_bandwidth_meV": 105, "spin_wave_stiffness_meV_Å2": 481, "exchange_stiffness_pJ_per_m": 3.2, "mean_spins_with_what_they_induce_μB": {"Mn": 4.42, "Ru": 2.42}, "chief_couplings": [{"pair": "Mn–Ru", "distance_Å": 3.9, "neighbours": 1, "spins": "opposed", "J_meV": -29.0}, {"pair": "Mn–Ru", "distance_Å": 3.95, "neighbours": 5, "spins": "opposed", "J_meV": {"from": -23.9, "to": -13.5}}, {"pair": "Mn–Mn", "distance_Å": 5.56, "neighbours": 8, "spins": "parallel", "J_meV": {"from": -1.0, "to": -0.4}}, {"pair": "Mn–Mn", "distance_Å": 7.83, "neighbours": 2, "spins": "parallel", "J_meV": -2.8}, {"pair": "Mn–Mn", "distance_Å": 7.9, "neighbours": 4, "spins": "parallel", "J_meV": -3.2}]}, "structure": {"cell": {"a": 5.502, "b": 5.668, "c": 9.562, "beta": 125}, "sites": [["Ca", "2a", 0, 0.1932, 0], ["La", "2a", 0.477, 0.2959, 0.5013], ["Mn", "2a", 0.7345, 0.2491, 0.2492], ["Ru", "2a", 0.2372, 0.2495, 0.7518], ["O", "2a", 0.0889, 0.0342, 0.299], ["O", "2a", 0.3734, 0.4626, 0.1991], ["O", "2a", 0.4757, 0.0501, 0.7056], ["O", "2a", 0.5746, 0.277, 0.9913], ["O", "2a", 0.9092, 0.2181, 0.509], ["O", "2a", 0.994, 0.4416, 0.7982]], "relaxed_in": "r²SCAN+U (U = 1.7 eV on Mn)", "starting_structure": "a calculated one from the Materials Project"}, "ground_state": {"method": "r²SCAN+U", "program": "dft", "energy_above_hull_meV_per_atom": 4, "magnetic_order": "ferrimagnetic"}, "notes_on_the_results": {"notes": ["In this calculation it has a gap of only 0.06 eV. That is judged on a k-mesh, between whose points so narrow a gap may close.", "All of one atom's couplings add up to: Mn +100, Ru +125 meV. In such a sum each counts as positive where it favours this order. The model fades them out between 7 and 14 Å, and each sum is of the faded ones, though the chief couplings are given whole. In the model, parallel spins lie 126 meV per spin above this order, with the structure held.", "In the model this order is stable against every small turn, so no spiral, canting or other order lies lower.", "The magnons are from linear spin-wave theory without anisotropy. The highest magnons lie above this calculation's gap of about 0.06 eV, though the theory assumes that they lie far below the electrons' own excitations. So their bandwidth may be far too high.", "The response is on a k-mesh of 108 points, with a smearing of 0.05 eV. The DFT code warned that this smearing is too wide for a gap on that mesh, so the couplings may be far from those at 0 K. The DFT code warned that this mesh is coarse for partly filled bands, so the couplings may be far off.", "Moments on 4d and 5d elements, here Ru, often shrink when they're turned far, which this model leaves out.", "With the same couplings, quantum spins that all had one S would have mean-field and Curie–Weiss temperatures (S + 1)/S times as large as these classical ones. But the model's moments differ in size, and if the real spins do too, no such factor holds.", "For Cr, Mn, Fe and Ni, r²SCAN's couplings are usually too strong (judging by Alaei et al., arXiv:2504.15764). Classical spins order too low, which partly hides that in the temperature.", "The remaining notes are on the crystal's structure and ground state.", "The crystal has moments on Ru, which has no U, and in our tests on such compounds so narrow a gap in r²SCAN+U was typically a seventh of HSE06's.", "The ground state leaves out spin–orbit coupling, which is strong on Ru, and can change or remove the moments, and with them the order and any gap."]}, "run_times": {"this_property": ["r²SCAN single point (20 atoms, 72 k-points, spin-polarised, light settings): 28 s on 16 vCPUs (AMD EPYC).", "r²SCAN single point with exchange couplings (20 atoms, 108 k-points, spin-polarised): 21 min on 16 vCPUs (Intel Xeon).", "UppASD, classical Heisenberg Monte Carlo temperature scan with the model's ground state and spin waves (4 spins and 356 couplings per cell, supercells of some thousands of spins): 7.2 min on 2 vCPUs (AMD EPYC).", "Together these used 5.9 vCPU-hours."]}}